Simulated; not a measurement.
{"formula": "AgPd3Te6", "space_group": "R3", "property": "relaxed structure and formation energy", "method": {"name": "r²SCAN+rVV10", "program": "dft"}, "notes": ["The values with spin–orbit coupling rest on a further run, with no atom moved. All the others leave it out.", "The hull is built from a list of measured and predicted phases of these elements, in the same method. Most of those were relaxed by a learned potential and then loosely by DFT, which in a few left the potential's cell as it was.", "In our tests the cohesive energies of 22 transition metals missed by 0.4 eV per atom on average, and a compound carries its elements' errors in proportion.", "The states at the Fermi level are averaged over about 0.1 eV.", "A label such as Pd1 counts that element's sites, in the structure's order.", "The formation energy is relative to fcc Ag, fcc Pd (ferromagnetic in r²SCAN+rVV10, unlike the real metal; the moments lower that metal by about 10 meV per Pd atom) and trigonal Te.", "Our list of phases has no other structure of this formula, so none was compared."], "structure": {"cell": {"a": 7.124, "c": 17.14}, "sites": [["Ag", "3a", 0, 0, 0], ["Pd", "3a", 0, 0, 0.207], ["Pd", "3a", 0, 0, 0.5225], ["Pd", "3a", 0, 0, 0.7197], ["Te", "9b", 0.0119, 0.657, 0.782], ["Te", "9b", 0.0452, 0.351, 0.2835]], "relaxed_in": "r²SCAN+rVV10", "before_relaxation": {"source": "a calculated one from the Alexandria database", "space_group": "R3", "cell": {"a": 7.296, "c": 16.666}, "sites": [["Ag", "3a", 0, 0, 0], ["Pd", "3a", 0, 0, 0.2006], ["Pd", "3a", 0, 0, 0.524], ["Pd", "3a", 0, 0, 0.7177], ["Te", "9b", 0.0036, 0.6544, 0.7795], ["Te", "9b", 0.0407, 0.3435, 0.2832]]}}, "values": {"formation_energy_eV_per_atom": -0.21, "energy_above_hull_meV_per_atom": 105, "cohesive_energy_eV_per_atom": 3.36, "band_gap_eV": 0.0, "states_at_fermi_level_per_eV_per_atom": 0.49, "unenhanced_sommerfeld_coefficient_mJ_per_K2_per_mol_of_atoms": 1.15, "density_g_per_cm3": 7.89, "volume_Å3_per_atom": 25.11, "magnetic_order": "none", "formation_energy_with_spin_orbit_eV_per_atom": -0.208, "band_gap_with_spin_orbit_eV": 0.0, "states_at_fermi_level_with_spin_orbit_per_eV_per_atom": 0.48, "dimensions_of_bonding": 3, "is_polar": true, "nearest_neighbours_Å": {"Pd–Te": 2.7, "Ag–Te": 2.77}, "neighbours": {"Ag": "6 Te (3 at 2.77 and 3 at 3.00 Å) [AgTe₆ octahedron, angles 81 to 111°]", "Pd1": "6 Te (3 at 2.70 and 3 at 2.75 Å) [PdTe₆ octahedron, angles 80 to 98°]", "Pd2": "6 Te at 2.70 Å [PdTe₆ octahedron, angles 81 to 100°]", "Pd3": "6 Te (3 at 2.71 and 3 at 2.79 Å) [PdTe₆ octahedron, angles 82 to 105°]", "Te1": "3 Pd (1 at 2.70, 1 at 2.71 and 1 at 2.75 Å) and 1 Ag at 3.00 Å", "Te2": "3 Pd (2 at 2.70 and 1 at 2.79 Å) and 1 Ag at 2.77 Å"}, "shortest_distances_of_other_pairs_Å": {"Pd–Pd": 3.38, "Ag–Pd": 3.55}, "lowest_mixture_of_other_formulas": [{"formula": "PdTe2", "space_group": "P-3m1", "share_of_atoms": 0.9, "formation_energy_eV_per_atom": -0.349, "structure_is_from": "the Materials Project"}, {"formula": "Ag", "share_of_atoms": 0.1}], "energy_above_that_mixture_meV_per_atom": 105}, "notes_on_the_results": {"notes": ["DFT reaches this structure both by itself and after a learned potential has taken the relaxation's first steps. No distortion of lower symmetry was looked for, except any that an order of spins or orbitals brings, so the crystal may be unstable against one.", "Through its 6 Te, Ag shares a face with 1 Pd, edges with 3 Pd, and corners with 9 Pd. Through its 6 Te, Pd1 shares a face with 1 Ag, edges with 3 Pd, and corners with 3 Ag and 6 Pd (Pd–Te–Pd 127 to 139°). Through its 6 Te, Pd2 shares a face with 1 Pd, edges with 3 Pd, and corners with 6 Ag and 3 Pd (Pd–Te–Pd 122°). Through its 6 Te, Pd3 shares a face with 1 Pd, edges with 3 Ag, and corners with 9 Pd (Pd–Te–Pd 122 to 139°).", "No lower state came from starting with parallel or opposed spins."], "on_the_method": {"known_error": "On compounds with a large volume per atom in our tests, it missed measured formation enthalpies by 0.06 eV per atom and volumes by 1.7% on average. Its competing phases and elements may have used any of our builds. Put on one zero, their energies agreed within 0.13 meV per atom in nine of ten, but about one magnetic run in fifty ended in another state."}}, "run_times": {"relaxation_and_ground_state": ["The learned potential PET-MAD, first guess at the structure, which DFT may not use (10 atoms): 12 s on 4 vCPUs (Intel Xeon).", "r²SCAN+rVV10 single point, 4 runs (10 atoms): from 8 s (128 k-points, light settings) to 23 s (50 k-points, spin-polarised) on 4 vCPUs, summing to 62 s.", "r²SCAN+rVV10 single point, 8 runs: from 7 s (10 atoms, 5×5×5 k-mesh, spin-polarised, light settings) to 36 s (20 atoms, 64 k-points, spin-polarised, light settings) on 16 vCPUs, summing to 1.8 min.", "r²SCAN+rVV10 relaxation, 2 runs (10 atoms): 6 s (4×4×4 k-mesh, 5 steps) and 22 s (162 k-points, 13 steps) on 16 vCPUs (AMD EPYC).", "r²SCAN+rVV10 single point with band energies (10 atoms, 6×6×6 k-mesh, bands at 172 k-points): 19 s on 16 vCPUs (AMD EPYC).", "r²SCAN+rVV10 single point with density of states (10 atoms, 4×4×4 k-mesh, 8×8×8 k-mesh for the density of states): 12 s on 16 vCPUs (AMD EPYC).", "r²SCAN+rVV10+SOC single point with density of states (10 atoms, 4×4×4 k-mesh, 8×8×8 k-mesh for the density of states): 55 s on 16 vCPUs (Intel Xeon).", "Together these used 64 vCPU-minutes."]}}